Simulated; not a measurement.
{"formula": "Cs3Gd(PO4)2", "space_group": "P2_1", "property": "Mössbauer parameters", "of": {"nucleus": "155Gd"}, "method": {"name": "r²SCAN", "program": "dft", "known_error": "In our tests its isomer shifts missed 17 measured ones by 0.02 mm/s on average, of a range of 0.7."}, "notes": ["The parameters are for atoms at rest. Velocities are for the γ ray of 86.5 keV. The coupling is eQVzz, for the ground level's tabulated quadrupole moment Q of +1270 mb (Stone, IAEA, INDC(NDS)-0833, 2021). A site's number counts its element's sites in the structure's order.", "The isomer shift is against a source in SmPd₃, from the density at the nucleus by a straight line that is fitted to the measured shifts of 17 sites. Thirteen of those sites are in closely related silicides, and none is in an oxide. In our tests on three metals, Vzz was 0.4 to 1.6 times the measured one.", "Spin–orbit coupling is left out, which can move the gradients at and beside Gd. In our tests it moved some heavy elements' by next to nothing, and Bi's in Bi₂Se₃ by over half.", "The gradients are those of the magnetic state, whose order, uneven filling of the orbitals or slight distortion can give a site a gradient or an asymmetry that the structure's symmetry forbids.", "Where the asymmetry is near 1, the signs and Vzz's axis say little.", "The remaining notes are on the crystal's structure and ground state.", "The gap in r²SCAN is typically 20 to 30% too narrow, by our tests.", "r²SCAN can choose the wrong magnetic order, or give one to a crystal that really has none."], "caution": "The crystal's structure or ground state is in some doubt; see the notes after the results.", "values": {"sites": {"Gd1": {"isomer_shift_mm_per_s": 0.54, "quadrupole_coupling_mm_per_s": -3.35, "Vzz_1e21_V_per_m2": -7.62, "asymmetry": 0.5, "Vzz_axis": "at 17° to its shortest bond (to O)"}, "Gd2": {"isomer_shift_mm_per_s": 0.55, "quadrupole_coupling_mm_per_s": -1.9, "Vzz_1e21_V_per_m2": -4.31, "asymmetry": 0.83, "Vzz_axis": "towards a neighbouring O"}}, "mean_isomer_shift_mm_per_s": 0.54}, "structure": {"cell": {"a": 10.355, "b": 10.429, "c": 10.615, "beta": 107.8}, "sites": [["Cs", "2a", 0.0102, 0, 0.2942], ["Cs", "2a", 0.0324, 0.3519, 0.1677], ["Cs", "2a", 0.2719, 0.0662, 0.0657], ["Cs", "2a", 0.2849, 0.4807, 0.5211], ["Cs", "2a", 0.3314, 0.599, 0.9571], ["Cs", "2a", 0.4751, 0.9006, 0.7199], ["Gd", "2a", 0.1592, 0.1481, 0.6643], ["Gd", "2a", 0.3421, 0.7921, 0.3339], ["P", "2a", 0.0962, 0.6711, 0.1447], ["P", "2a", 0.1345, 0.7989, 0.5773], ["P", "2a", 0.3617, 0.1392, 0.4243], ["P", "2a", 0.4007, 0.2783, 0.8501], ["O", "2a", 0.0114, 0.2545, 0.499], ["O", "2a", 0.023, 0.154, 0.797], ["O", "2a", 0.0551, 0.6167, 0.0048], ["O", "2a", 0.1213, 0.9361, 0.6301], ["O", "2a", 0.1393, 0.8148, 0.1497], ["O", "2a", 0.1994, 0.7087, 0.6919], ["O", "2a", 0.2182, 0.8048, 0.4793], ["O", "2a", 0.2254, 0.6032, 0.2368], ["O", "2a", 0.2695, 0.3436, 0.76], ["O", "2a", 0.2782, 0.1281, 0.5208], ["O", "2a", 0.2926, 0.2261, 0.3079], ["O", "2a", 0.3672, 0.1317, 0.8341], ["O", "2a", 0.3826, 0.003, 0.3738], ["O", "2a", 0.435, 0.3186, 0.9941], ["O", "2a", 0.4785, 0.8068, 0.2033], ["O", "2a", 0.4957, 0.6923, 0.4991]], "relaxed_in": "r²SCAN", "starting_structure": "a measured one from the Crystallography Open Database"}, "ground_state": {"method": "r²SCAN", "program": "dft", "energy_above_hull_meV_per_atom": 0, "magnetic_order": "ferromagnetic", "kind_of_order_is_decided_in_this_method": false}, "notes_on_the_results": {"notes": ["No hyperfine field is given, since in our tests at Eu and Gd its contact part was 3 to 8 times the whole measured field.", "The remaining notes are on the crystal's structure and ground state.", "The magnetic order is undecided, since the lowest states are too close to rank with confidence."]}, "run_times": {"this_property": ["r²SCAN single point with electric field gradients (56 atoms, 36 k-points, spin-polarised): 5.6 min on 16 vCPUs (AMD EPYC)."]}}